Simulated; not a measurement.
{"formula": "In2W3O12", "space_group": "Pbcn", "property": "elastic stiffness", "method": {"name": "r²SCAN, from the stresses under small strains with the atoms relaxed, at 0 K", "program": "dft", "known_error": "In our tests of r²SCAN on semiconductors and insulators without moments, the bulk modulus was typically 6% from the measured one (167 crystals), and the shear modulus 4%, mostly too high (57)."}, "notes": ["The values leave out spin–orbit coupling.", "The remaining notes are on the crystal's structure and ground state.", "In a wide-gap oxide of Ti, V, Nb, Ta, Mo or W, the gap in r²SCAN is typically 0 to 15% below the measured edge of absorption, by our tests."], "caution": "Some of these results are doubtful; see the notes after them.", "values": {"bulk_modulus_GPa": null, "shear_modulus_GPa": null, "young_modulus_GPa": null, "poisson_ratio": null, "elastically_stable": null, "elastic_constants_GPa": null, "density_g_per_cm3": 5.07}, "structure": {"cell": {"a": 13.412, "b": 9.7, "c": 9.796}, "sites": [["In", "8d", 0.1191, 0.2508, 0.0362], ["W", "4c", 0, 0.5243, 0.25], ["W", "8d", 0.1453, 0.1012, 0.3791], ["O", "8d", 0.0282, 0.175, 0.4184], ["O", "8d", 0.0574, 0.3718, 0.876], ["O", "8d", 0.0924, 0.4181, 0.1742], ["O", "8d", 0.1402, 0.0798, 0.9039], ["O", "8d", 0.1736, 0.1334, 0.2049], ["O", "8d", 0.2372, 0.1749, 0.4866]], "relaxed_in": "r²SCAN", "starting_structure": "a calculated one from the Materials Project"}, "ground_state": {"method": "r²SCAN", "program": "dft", "energy_above_hull_meV_per_atom": 9, "magnetic_order": "none"}, "notes_on_the_results": {"notes": ["A strain of about 1% moves atoms by up to 0.34 Å, too far for the stresses to be taken as linear in it, so there are no reliable elastic constants. The crystal is very soft along that motion, or unstable. Atoms of the site O3, counting that element's sites in the structure's order, move furthest, one of them roughly along [10−1], under the strain ε₃ = −1%, ε₆ = +1.5% (x along a and y in the plane of a and b).", "A linear fit to the stresses all the same gives, in GPa, C₁₁ = 47.1, C₁₂ = 6.9, C₁₃ = 1.0, C₂₂ = 89.0, C₂₃ = 27.9, C₃₃ = 68.1, C₄₄ = 30.9, C₅₅ = 18.0, C₆₆ = 11.8 (atoms relaxed under strains of about 1%, x along a and y in the plane of a and b). Hill's mean of those gives a bulk modulus of 28.5 GPa and a shear modulus of 21.7 GPa. These numbers may be far off, and don't count as results."]}, "run_times": {"this_property": ["r²SCAN relaxation in a fixed cell for the elastic constants, 6 runs (68 atoms, 3×3×3 k-mesh): from 81 s (5 steps) to 1.9 min (6 steps) on 16 vCPUs (AMD EPYC), summing to 9.9 min."]}}